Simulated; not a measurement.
{"formula": "Y6BiAs5", "space_group": "C2/m", "property": "relaxed structure and formation energy", "method": {"name": "r²SCAN+rVV10", "program": "dft"}, "notes": ["A learned potential took the relaxation's first steps, and DFT finished it. No distortion of lower symmetry was looked for, except any that an order of spins or orbitals brings, so the crystal may be unstable against one.", "The values with spin–orbit coupling rest on a further run, with no atom moved. All the others leave it out.", "The hull is built from a list of measured and predicted phases of these elements, in the same method. Most of those were relaxed by a learned potential and then loosely by DFT, which in a few left the potential's cell as it was.", "In our tests the cohesive energies of 22 transition metals missed by 0.4 eV per atom on average, and a compound carries its elements' errors in proportion.", "Without spin–orbit coupling, which lowers free atoms of Tl, Pb, Bi and Po, the cohesive energy is too high.", "The states at the Fermi level are averaged over about 0.1 eV.", "A label such as Y1 counts that element's sites, in the structure's order.", "The formation energy is relative to hcp Y (ferromagnetic in r²SCAN+rVV10, unlike the real metal; the moments lower that metal by about 40 meV per Y atom), rhombohedral Bi and grey As.", "Our list of phases has no other structure of this formula, so none was compared."], "structure": {"cell": {"a": 7.216, "b": 12.487, "c": 7.207, "beta": 109.49}, "sites": [["Y", "4i", 0.2611, 0, 0.744], ["Y", "8j", 0.241, 0.3266, 0.7434], ["Bi", "2a", 0, 0, 0], ["As", "2d", 0, 0.5, 0.5], ["As", "4g", 0, 0.3332, 0], ["As", "4h", 0, 0.1636, 0.5]], "relaxed_in": "r²SCAN+rVV10", "before_relaxation": {"source": "a calculated one from the Alexandria database", "space_group": "C2/m", "cell": {"a": 7.257, "b": 12.551, "c": 7.24, "beta": 109.53}, "sites": [["Y", "4i", 0.2621, 0, 0.7439], ["Y", "8j", 0.2402, 0.3262, 0.7428], ["Bi", "2a", 0, 0, 0], ["As", "2d", 0, 0.5, 0.5], ["As", "4g", 0, 0.333, 0], ["As", "4h", 0, 0.1631, 0.5]]}}, "values": {"formation_energy_eV_per_atom": -1.688, "energy_above_hull_meV_per_atom": 28, "cohesive_energy_eV_per_atom": 5.35, "band_gap_eV": 0.0, "states_at_fermi_level_per_eV_per_atom": 0.1, "unenhanced_sommerfeld_coefficient_mJ_per_K2_per_mol_of_atoms": 0.23, "density_g_per_cm3": 6.06, "volume_Å3_per_atom": 25.5, "magnetic_order": "none", "formation_energy_with_spin_orbit_eV_per_atom": -1.687, "band_gap_with_spin_orbit_eV": 0.0, "states_at_fermi_level_with_spin_orbit_per_eV_per_atom": 0.1, "dimensions_of_bonding": 3, "is_polar": false, "nearest_neighbours_Å": {"Y–As": 2.84, "Y–Bi": 3.05}, "neighbours": {"Y1": "5 As (1 at 2.84 and 4 at 2.93 Å) and 1 Bi at 3.05 Å", "Y2": "5 As (1 at 2.86, 2 at 2.93 and 2 at 2.96 Å) and 1 Bi at 3.05 Å", "Bi": "6 Y at 3.05 Å [octahedron]", "As1": "6 Y (2 at 2.84 and 4 at 2.96 Å)", "As2": "6 Y at 2.93 Å", "As3": "6 Y (2 at 2.86, 2 at 2.93 and 2 at 2.96 Å)"}, "lowest_mixture_of_other_formulas": [{"formula": "YAs", "space_group": "Fm-3m", "share_of_atoms": 0.833, "formation_energy_eV_per_atom": -1.831, "structure_is_from": "the Materials Project"}, {"formula": "YBi", "space_group": "Fm-3m", "share_of_atoms": 0.167, "formation_energy_eV_per_atom": -1.141, "structure_is_from": "the Materials Project"}], "energy_above_that_mixture_meV_per_atom": 28}, "notes_on_the_results": {"notes": ["Through its 5 As, each Y shares edges with 8 Y, and corners with 9 Y (Y–As–Y 94 to 180°). That count leaves out Bi.", "No lower state came from starting with parallel spins."], "on_the_method": {"known_error": "On compounds with a large volume per atom in our tests, it missed measured formation enthalpies by 0.06 eV per atom and volumes by 1.7% on average. Its competing phases and elements may have used any of our builds. Put on one zero, their energies agreed within 0.13 meV per atom in nine of ten, but about one magnetic run in fifty ended in another state."}}, "run_times": {"relaxation_and_ground_state": ["The learned potential PET-MAD, first guess at the structure, which DFT may not use (12 atoms): 13 s on 4 vCPUs (AMD EPYC).", "r²SCAN+rVV10 single point (12 atoms, 36 k-points, spin-polarised): 11 s on 4 vCPUs (AMD EPYC).", "r²SCAN+rVV10 single point, 4 runs (12 atoms): from 6 s (5×5×5 k-mesh, light settings) to 21 s (288 k-points) on 16 vCPUs, summing to 47 s.", "r²SCAN+rVV10 relaxation (12 atoms, 5×5×5 k-mesh, 4 steps): 13 s on 16 vCPUs (Intel Xeon).", "r²SCAN+rVV10 single point with band energies (12 atoms, 180 k-points, bands at 241 k-points): 29 s on 16 vCPUs (Intel Xeon).", "r²SCAN+rVV10 single point with density of states (12 atoms, 4×4×4 k-mesh, 8×8×8 k-mesh for the density of states): 29 s on 16 vCPUs (Intel Xeon).", "r²SCAN+rVV10+SOC single point with density of states (12 atoms, 4×4×4 k-mesh, 8×8×8 k-mesh for the density of states): 31 s on 16 vCPUs (AMD EPYC).", "Together these used 41 vCPU-minutes."]}}